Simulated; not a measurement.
{"formula": "Na5SrTaP4", "space_group": "Cc", "property": "effective masses", "method": {"name": "r²SCAN without spin–orbit coupling or phonons, as the bare bands' conductivity masses, averaged over each edge's carriers at 300 K", "program": "The DFT code and BoltzTraP2 26.3.1", "known_error": "We have no test on bands as narrow as its holes', whose masses depend strongly on the functional, and whose real carriers often hop as small polarons, while in our tests the electrons' masses of 12 semiconductors were 8% off HSE06's."}, "notes": ["A carrier's mass is the harmonic mean over directions.", "The distance to the next band is the least at one k-point, among the states within 0.1 eV of the edge.", "Coordinates of k are in the reciprocal axes of the conventional cell.", "The remaining notes are on the crystal's structure and ground state.", "The gap in r²SCAN is typically 20 to 30% too narrow, by our tests."], "structure": {"cell": {"a": 9.302, "b": 16.073, "c": 7.355, "beta": 90.25}, "sites": [["Na", "4a", 0, 0.0329, 0], ["Na", "4a", 0.0118, 0.3608, 0.3367], ["Na", "4a", 0.2286, 0.4312, 0.8167], ["Na", "4a", 0.2874, 0.0708, 0.3452], ["Na", "4a", 0.3035, 0.2682, 0.5015], ["Sr", "4a", 0.2082, 0.2351, 0.0067], ["Ta", "4a", 0.009, 0.1647, 0.6126], ["P", "4a", 0.0038, 0.1685, 0.2885], ["P", "4a", 0.0042, 0.3068, 0.7177], ["P", "4a", 0.2182, 0.0962, 0.723], ["P", "4a", 0.2939, 0.4028, 0.2091]], "relaxed_in": "r²SCAN", "starting_structure": "a calculated one from the Materials Project"}, "values": {"electron_mass_mₑ": 0.87, "electron_masses_by_direction_mₑ": {"at 11° from [101]": 0.55, "along b": 0.92, "at 3° from [10−1]": 1.8}, "electron_density_of_states_mass_mₑ": 0.89, "effective_density_of_conduction_states_at_300_K_per_cm3": 2.1e+19, "conduction_bottom_at": "Γ", "distance_to_the_next_conduction_band_eV": 0.52, "hole_mass_mₑ": 5.5, "hole_masses_by_direction_mₑ": {"at 4° from the normal to the ab plane": 3.3, "along b": 6.2, "at 4° from a": 12}, "hole_density_of_states_mass_mₑ": 10, "effective_density_of_valence_states_at_300_K_per_cm3": 8.2e+20, "valence_top_at": "near k = (0.24, 0.28, 0.43)", "distance_to_the_next_valence_band_eV": 0.0}, "ground_state": {"method": "r²SCAN", "program": "dft", "energy_above_hull_meV_per_atom": 0, "magnetic_order": "none"}, "run_times": {"this_property": ["r²SCAN single point with band energies, 6 runs (22 atoms, 3×3×3 k-mesh): from 24 s (bands at 32 k-points) to 1.9 min (bands at 320 k-points) on 16 vCPUs (Intel Xeon), summing to 6.2 min.", "r²SCAN single point with band energies (22 atoms, 3×3×3 k-mesh, bands at 1 k-point): 11 s on 4 vCPUs (AMD EPYC).", "BoltzTraP2, band interpolation and Boltzmann transport (22 atoms, 8 bands, 557 irreducible k-points): 11 s on 4 vCPUs (Intel Xeon).", "Together these used 1.7 vCPU-hours."]}}